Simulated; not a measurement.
{"formula": "BaTm2O4", "space_group": "Pnma", "property": "large polarons", "method": {"name": "r²SCAN, by Fröhlich's model and Feynman's solution of it, from the band masses, the Born charges and the vibrations at Γ", "program": "our DFT code", "known_error": "In our tests on six simple semiconductors and halides, the electrons' coupling lay within 20% of the value that follows from measurements in five (listed by Devreese, arXiv:cond-mat/0004497) and was half of it in CuCl (whose measured phonon we took from memory), and holes, edges of d or f bands and compounds of Pb, Bi or Po weren't tested; none of those tests used our PAW files with 4f in the core."}, "notes": ["With 4f held in the core, the band edges are those of the other electrons, and the real crystal may have a 4f level between them.", "Masses are in electron masses, at the polar phonons' energy from each band edge, and α is the Fröhlich coupling. The model leaves out short-range forces, which can trap a carrier whatever its α.", "The remaining notes are on the crystal's structure and ground state.", "Tm is calculated as trivalent, with its 4f electrons held in the core, so their moment and levels are left out. Its PAW file is pslibrary's, regenerated with an added f projector that was set by agreement with VASP.", "Tm's empty 4f level may really lie below the conduction band, and narrow the gap.", "The gap in r²SCAN is usually too narrow, unless a real 4f level lies inside it."], "caution": "The crystal's structure or ground state is in some doubt; see the notes after the results.", "values": {"electron_frohlich_coupling": 2.28, "electron_polaron_binding_meV": 151, "electron_polaron_mass_m_e": 1.0, "hole_frohlich_coupling": 4.42, "hole_polaron_binding_meV": 304, "hole_polaron_mass_m_e": 9.4, "mean_longitudinal_polar_phonon_meV": 65}, "structure": {"cell": {"a": 10.304, "b": 3.39, "c": 11.943}, "sites": [["Ba", "4c", 0.2466, 0.25, 0.1497], ["Tm", "4c", 0.0725, 0.25, 0.3894], ["Tm", "4c", 0.0781, 0.25, 0.892], ["O", "4c", 0.0695, 0.25, 0.5737], ["O", "4c", 0.2908, 0.25, 0.8453], ["O", "4c", 0.3866, 0.25, 0.5176], ["O", "4c", 0.4808, 0.25, 0.2828]], "relaxed_in": "r²SCAN", "starting_structure": "a calculated one from the Materials Project"}, "ground_state": {"method": "r²SCAN", "program": "our DFT code", "energy_above_hull_meV_per_atom": 0, "magnetic_order_without_4f_moments": "none"}, "notes_on_the_results": {"notes": ["ε∞ is 3.99 and ε₀ is 17.0, and 1/ε∞ − 1/ε₀, as a mean over directions, is 0.192. The longitudinal polar modes that screen most lie at about 68 meV.", "Electrons, at Γ: the conductivity mass is 0.62, and α uses ⟨√m⟩² = 0.66. Summed over the polar modes, α is 2.28, and with a mean phonon of 64 meV the length √(ħ/2mω) is 9.5 Å. The polaron is bound by 151 meV, and its mass is 1.0. With the band's anisotropy, the coupling adds to the polaron's mass, to first order, as α = 2.51 would in a round band. By direction and band, the masses run from about 0.35 to 1.1 or more, so one mass stands for them only roughly.", "Holes, at Γ: the conductivity mass is 2.8, and α uses ⟨√m⟩² = 2.5. Summed over the polar modes, α is 4.42, and with a mean phonon of 65 meV the length √(ħ/2mω) is 4.9 Å. The polaron is bound by 304 meV, and its mass is 9.4. With the band's anisotropy, the coupling adds to the polaron's mass, to first order, as α = 4.94 would in a round band. By direction and band, the masses run from about 1.6 to 7.5 or more, so one mass stands for them only roughly. So heavy a carrier, with so short a length, may really be a small polaron, which this model doesn't describe. The band is no ellipsoid, and by a rough estimate its warping could change the polaron's mass by a tenth to a fifth.", "Each band within 0.12 eV of an edge is calculated out to 0.4 Å⁻¹ from it, and interpolated smoothly between the calculated directions. The conductivity mass is from the carriers' mean squared speed in those bands, by Boltzmann's weights. Their kT is set to two fifths of the phonons' energy, so that a parabolic band's current would be carried at that energy.", "For the coupling and the range of masses, a band is taken as a parabola in each direction, which understates α and the polaron's mass where it flattens further out. Where it doesn't reach the phonons' energy, the parabola is fitted where it comes nearest to that, and is rough. In the coupling, a split-off band counts by its Boltzmann factor at 300 K, or is left out if it's over 0.04 eV away and flat in some direction. A polaron's mass is the conductivity mass times the factor that Feynman's whole solution gives for the ellipsoid that best fits its band.", "The remaining notes are on the crystal's structure and ground state.", "Learned potentials relaxed some other structures of this formula and put them higher, and DFT didn't calculate them, so one may still be lower."]}, "run_times": {"this_property": ["Our DFT code, r²SCAN DFPT Γ-point phonons, permittivity and Born charges with their ground state (28 atoms, 24 k-points, 160-point k-mesh for the field's response in a reduced basis): 22 min on 16 vCPUs (Intel Xeon).", "Our DFT code, r²SCAN single point with band energies (28 atoms, 24 k-points, bands at 56 k-points): 19 s on 16 vCPUs (Intel Xeon).", "Our DFT code, r²SCAN single point with band energies (28 atoms, 24 k-points, bands at 169 k-points): 38 s on 16 vCPUs (Intel Xeon).", "Together these used 6.2 vCPU-hours."]}}